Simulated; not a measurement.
{"formula": "Sr2PN3", "space_group": "Cmce", "property": "electronic permittivity and Born charges", "method": {"name": "HSE06 perturbation theory, with the ions held, on the structure from r²SCAN", "program": "dft", "known_error": "In our tests of HSE06 on 19 crystals without moments, the electronic permittivity was typically 2% from the measured one, and at worst 35% too low."}, "notes": ["The indices and the reflectance, at normal incidence, hold well below the gap and above the vibrations, and the polarisability is by Clausius and Mossotti's relation. A single permittivity is a mean over directions, and the single index and the reflectance follow from the mean electronic permittivity. The principal indices are listed lowest first, and the birefringence is their spread.", "Tensors have x along a and y in the plane of a and b, and a Born tensor is that of the atom at its site's listed position, with a row for each direction of the field. An element's sites are numbered in the structure's order.", "The structure's stability wasn't tested in HSE06.", "The remaining notes are on the crystal's structure and ground state.", "The gap in r²SCAN is typically 20 to 30% too narrow, by our tests."], "values": {"electronic_permittivity": 4.49, "refractive_index": 2.12, "principal_refractive_indices": [2.106, 2.111, 2.141], "birefringence": 0.035, "reflectance_below_the_gap": 0.129, "electronic_polarisability_Å3_per_formula_unit": 11.1, "electronic_permittivity_tensor": [[4.43, 0, 0], [0, 4.46, 0], [0, 0, 4.58]], "born_charges_e": [{"site": "Sr1", "mean": 2.52, "tensor": [[2.41, 0, 0], [0, 2.61, 0.11], [0, 0.05, 2.53]]}, {"site": "Sr2", "mean": 2.41, "tensor": [[2.33, 0, 0], [0, 2.3, -0.1], [0, -0.11, 2.6]]}, {"site": "P", "mean": 3.65, "tensor": [[4.04, 0, 0], [0, 3.24, 0.35], [0, -0.05, 3.67]]}, {"site": "N1", "mean": -3.05, "tensor": [[-4.06, 0, 1.47], [0, -2.0, 0], [1.12, 0, -3.09]]}, {"site": "N2", "mean": -2.76, "tensor": [[-2.35, 0, 0], [0, -3.39, 0.2], [0, 0.48, -2.55]]}, {"site": "N3", "mean": -2.77, "tensor": [[-2.37, 0, 0], [0, -2.76, 0.54], [0, 0.65, -3.17]]}]}, "structure": {"cell": {"a": 5.358, "b": 10.848, "c": 11.928}, "sites": [["Sr", "8f", 0, 0.0568, 0.1424], ["Sr", "8f", 0, 0.1395, 0.5756], ["P", "8f", 0, 0.2424, 0.3317], ["N", "8e", 0.25, 0.2801, 0.25], ["N", "8f", 0, 0.0946, 0.3591], ["N", "8f", 0, 0.165, 0.9387]], "relaxed_in": "r²SCAN", "starting_structure": "a calculated one from the Alexandria database"}, "ground_state": {"method": "r²SCAN", "program": "dft", "energy_above_hull_meV_per_atom": 0, "magnetic_order": "none"}, "run_times": {"this_property": ["HSE06 single point (24 atoms, 16 k-points): 49 s on 16 vCPUs (AMD EPYC).", "HSE06 DFPT permittivity and Born charges with their ground state (24 atoms, 16 k-points): 8.0 min on 16 vCPUs (Intel Xeon).", "Together these used 2.4 vCPU-hours."]}}